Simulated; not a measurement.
{"series": "A molecule breaks one of a surface atom's bonds (the etchant: H₂O; the proton's relay: none; the surface: Si₀.₅Ge₀.₅(100)-(2×1), with one H on each dimer atom; the site: 3; the atom's end groups at first: (OH); the kind of bond: one to the solid; the earlier steps' gas: H₂O)", "what_changes": "the number of earlier steps on that atom, and where an atom has unlike bonds the one that breaks", "about": "These values are gathered from the members' own records, and the series may have further members that aren't given here. A pair of members is compared in the methods that have both. The methods disagree on it if two put it in opposite orders, each by more than any stated margin, and it's otherwise too close to tell if one is within that margin. Signs are counted likewise. A percentage is null where the mean size is within the margin. Agreement between methods doesn't show that they're right.", "quantities": [{"quantity": "the barrier from the lowest earlier minimum on the surface to the saddle, in eV", "methods_and_checks": ["Plane-wave PAW DFT on slabs in VASP 6.6.1, with no zero-point terms. A learned potential proposed the structures, r²SCAN+rVV10 converged them, and any other method is a single point on those. Where 17 saddles from the same search were set against experiments, mostly for small molecules on silicon and metals, r²SCAN+rVV10's energy from the gas was off by 0.38 eV on average (70% of their mean size), and too low in 16. Against seven measured activation energies of eliminations from silanes, halodisilanes and germanes in the gas, r²SCAN+rVV10 with zero-point terms was off by 0.18 eV on average (8%), and missed our mark on the changes between like reactions (0.28 eV off, or about 100% of their mean size). On those molecules ωB97M-V (7%) and CCSD(T) (5%) met our marks. The highest step of one atom's removal didn't predict the measured activation energies of eight whole etches of Si and SiO₂, and missed our mark. Three of those, all by halogens or their atoms, had a stage for which no path to a stable product was found, and the other five were off by 0.8 eV on average (about 80%). These checks, and any counts of repeated searches, are from calculations in our DFT code, another code. The quickest 26 of 28 steps that were searched afresh in both codes had the same sort of outcome, though in one a search found only a part of the path. Their r²SCAN+rVV10 barriers and other energies differed by a mean 0.018 eV (under 2%), and by at most 0.05 eV but for two reaction energies (0.13 and 0.28 eV), whose searches probably found different products. The other 2 weren't compared. RPBE has no dispersion term, so can put a state that dispersion binds, as it does a large adsorbed molecule, far too high. The methods' agreement is therefore also counted without it. A value “on a cluster” is a hybrid's on the slab, corrected to the named method on a cluster that is cut from it, and so isn't independent of that hybrid's."], "members": [{"member": "0, (*Si)₂(*SiH)Ge(OH), bond to *Si (a back bond)", "note": "Its own record lists a doubt.", "r²SCAN+rVV10": 1.77, "HSE06-D3(BJ)": 1.85, "rev-vdW-DF2": 1.7, "RPBE": 1.72, "ωB97M-V on a cluster": 1.93}, {"member": "0, (*Si)₂(*SiH)Ge(OH), bond to *SiH (a dimer bond)", "note": "Its own record lists a doubt.", "r²SCAN+rVV10": 1.47, "HSE06-D3(BJ)": 1.5, "rev-vdW-DF2": 1.38, "RPBE": 1.48, "ωB97M-V on a cluster": 1.56}, {"member": "1, (*Si)₂Ge(OH)₂, bond to *Si (a back bond)", "note": "Its own record lists a doubt.", "r²SCAN+rVV10": 1.71, "CCSD(T) on a cluster": 1.87, "HSE06-D3(BJ)": 1.7, "rev-vdW-DF2": 1.63, "RPBE": 1.68, "ωB97M-V on a cluster": 1.74}, {"member": "2, (*Si)Ge(OH)₃, bond to *Si (a back bond)", "note": "Only a part of the step has a saddle. Earlier steps left its group in a pit, and the value includes the relief of any strain there."}], "agreement": {"margin": 0.03, "all methods but RPBE and ωB97M-V on a cluster and CCSD(T) on a cluster": {"on_each_member's_sign": {"agree": 3, "disagree": 0}, "on_each_pair's_order": {"agree": 3, "disagree": 0}}, "all methods": {"on_each_member's_sign": {"agree": 3, "disagree": 0}, "on_each_pair's_order": {"agree": 3, "disagree": 0}}, "HSE06-D3(BJ) against r²SCAN+rVV10": {"on_each_member's_sign": {"agree": 3, "disagree": 0}, "on_each_pair's_order": {"agree": 3, "disagree": 0}, "mean_difference": 0.0333, "mean_absolute_difference_as_percent_of_the_mean_size": 2.4, "mean_absolute_difference_in_changes_between_members_as_percent_of_their_mean_size": 30.0}, "rev-vdW-DF2 against r²SCAN+rVV10": {"on_each_member's_sign": {"agree": 3, "disagree": 0}, "on_each_pair's_order": {"agree": 3, "disagree": 0}, "mean_difference": -0.08, "mean_absolute_difference_as_percent_of_the_mean_size": 4.8, "mean_absolute_difference_in_changes_between_members_as_percent_of_their_mean_size": 6.7}, "RPBE against r²SCAN+rVV10": {"on_each_member's_sign": {"agree": 3, "disagree": 0}, "on_each_pair's_order": {"agree": 3, "disagree": 0}, "mean_difference": -0.0233, "mean_absolute_difference_as_percent_of_the_mean_size": 1.8, "mean_absolute_difference_in_changes_between_members_as_percent_of_their_mean_size": 20.0}, "ωB97M-V on a cluster against r²SCAN+rVV10": {"on_each_member's_sign": {"agree": 3, "disagree": 0}, "on_each_pair's_order": {"agree": 3, "disagree": 0}, "mean_difference": 0.0933, "mean_absolute_difference_as_percent_of_the_mean_size": 5.7, "mean_absolute_difference_in_changes_between_members_as_percent_of_their_mean_size": 43.3}}}, {"quantity": "the largest rise on the whole way from the reactants to the products, any desorption included, in eV", "methods_and_checks": ["Plane-wave PAW DFT on slabs in VASP 6.6.1, with no zero-point terms. A learned potential proposed the structures, r²SCAN+rVV10 converged them, and any other method is a single point on those. Where 17 saddles from the same search were set against experiments, mostly for small molecules on silicon and metals, r²SCAN+rVV10's energy from the gas was off by 0.38 eV on average (70% of their mean size), and too low in 16. Against seven measured activation energies of eliminations from silanes, halodisilanes and germanes in the gas, r²SCAN+rVV10 with zero-point terms was off by 0.18 eV on average (8%), and missed our mark on the changes between like reactions (0.28 eV off, or about 100% of their mean size). On those molecules ωB97M-V (7%) and CCSD(T) (5%) met our marks. The highest step of one atom's removal didn't predict the measured activation energies of eight whole etches of Si and SiO₂, and missed our mark. Three of those, all by halogens or their atoms, had a stage for which no path to a stable product was found, and the other five were off by 0.8 eV on average (about 80%). These checks, and any counts of repeated searches, are from calculations in our DFT code, another code. The quickest 26 of 28 steps that were searched afresh in both codes had the same sort of outcome, though in one a search found only a part of the path. Their r²SCAN+rVV10 barriers and other energies differed by a mean 0.018 eV (under 2%), and by at most 0.05 eV but for two reaction energies (0.13 and 0.28 eV), whose searches probably found different products. The other 2 weren't compared. RPBE has no dispersion term, so can put a state that dispersion binds, as it does a large adsorbed molecule, far too high. The methods' agreement is therefore also counted without it. A value “on a cluster” is a hybrid's on the slab, corrected to the named method on a cluster that is cut from it, and so isn't independent of that hybrid's."], "members": [{"member": "0, (*Si)₂(*SiH)Ge(OH), bond to *Si (a back bond)", "note": "Its own record lists a doubt.", "r²SCAN+rVV10": 1.77, "HSE06-D3(BJ)": 1.85, "rev-vdW-DF2": 1.7, "RPBE": 1.72, "ωB97M-V on a cluster": 1.93}, {"member": "0, (*Si)₂(*SiH)Ge(OH), bond to *SiH (a dimer bond)", "note": "Its own record lists a doubt.", "r²SCAN+rVV10": 1.47, "HSE06-D3(BJ)": 1.5, "rev-vdW-DF2": 1.38, "RPBE": 1.48, "ωB97M-V on a cluster": 1.56}, {"member": "1, (*Si)₂Ge(OH)₂, bond to *Si (a back bond)", "note": "Its own record lists a doubt.", "r²SCAN+rVV10": 1.71, "CCSD(T) on a cluster": 1.87, "HSE06-D3(BJ)": 1.7, "rev-vdW-DF2": 1.63, "RPBE": 1.68, "ωB97M-V on a cluster": 1.74}, {"member": "2, (*Si)Ge(OH)₃, bond to *Si (a back bond)", "note": "Only a part of the step has a saddle. Earlier steps left its group in a pit, and the value includes the relief of any strain there."}], "agreement": {"margin": 0.03, "all methods but RPBE and ωB97M-V on a cluster and CCSD(T) on a cluster": {"on_each_member's_sign": {"agree": 3, "disagree": 0}, "on_each_pair's_order": {"agree": 3, "disagree": 0}}, "all methods": {"on_each_member's_sign": {"agree": 3, "disagree": 0}, "on_each_pair's_order": {"agree": 3, "disagree": 0}}, "HSE06-D3(BJ) against r²SCAN+rVV10": {"on_each_member's_sign": {"agree": 3, "disagree": 0}, "on_each_pair's_order": {"agree": 3, "disagree": 0}, "mean_difference": 0.0333, "mean_absolute_difference_as_percent_of_the_mean_size": 2.4, "mean_absolute_difference_in_changes_between_members_as_percent_of_their_mean_size": 30.0}, "rev-vdW-DF2 against r²SCAN+rVV10": {"on_each_member's_sign": {"agree": 3, "disagree": 0}, "on_each_pair's_order": {"agree": 3, "disagree": 0}, "mean_difference": -0.08, "mean_absolute_difference_as_percent_of_the_mean_size": 4.8, "mean_absolute_difference_in_changes_between_members_as_percent_of_their_mean_size": 6.7}, "RPBE against r²SCAN+rVV10": {"on_each_member's_sign": {"agree": 3, "disagree": 0}, "on_each_pair's_order": {"agree": 3, "disagree": 0}, "mean_difference": -0.0233, "mean_absolute_difference_as_percent_of_the_mean_size": 1.8, "mean_absolute_difference_in_changes_between_members_as_percent_of_their_mean_size": 20.0}, "ωB97M-V on a cluster against r²SCAN+rVV10": {"on_each_member's_sign": {"agree": 3, "disagree": 0}, "on_each_pair's_order": {"agree": 3, "disagree": 0}, "mean_difference": 0.0933, "mean_absolute_difference_as_percent_of_the_mean_size": 5.7, "mean_absolute_difference_in_changes_between_members_as_percent_of_their_mean_size": 43.3}}}, {"quantity": "the saddle's energy from the gas, in eV", "methods_and_checks": ["Plane-wave PAW DFT on slabs in VASP 6.6.1, with no zero-point terms. A learned potential proposed the structures, r²SCAN+rVV10 converged them, and any other method is a single point on those. Where 17 saddles from the same search were set against experiments, mostly for small molecules on silicon and metals, r²SCAN+rVV10's energy from the gas was off by 0.38 eV on average (70% of their mean size), and too low in 16. Against seven measured activation energies of eliminations from silanes, halodisilanes and germanes in the gas, r²SCAN+rVV10 with zero-point terms was off by 0.18 eV on average (8%), and missed our mark on the changes between like reactions (0.28 eV off, or about 100% of their mean size). On those molecules ωB97M-V (7%) and CCSD(T) (5%) met our marks. The highest step of one atom's removal didn't predict the measured activation energies of eight whole etches of Si and SiO₂, and missed our mark. Three of those, all by halogens or their atoms, had a stage for which no path to a stable product was found, and the other five were off by 0.8 eV on average (about 80%). These checks, and any counts of repeated searches, are from calculations in our DFT code, another code. The quickest 26 of 28 steps that were searched afresh in both codes had the same sort of outcome, though in one a search found only a part of the path. Their r²SCAN+rVV10 barriers and other energies differed by a mean 0.018 eV (under 2%), and by at most 0.05 eV but for two reaction energies (0.13 and 0.28 eV), whose searches probably found different products. The other 2 weren't compared. RPBE has no dispersion term, so can put a state that dispersion binds, as it does a large adsorbed molecule, far too high. The methods' agreement is therefore also counted without it. A value “on a cluster” is a hybrid's on the slab, corrected to the named method on a cluster that is cut from it, and so isn't independent of that hybrid's."], "members": [{"member": "0, (*Si)₂(*SiH)Ge(OH), bond to *Si (a back bond)", "note": "Its own record lists a doubt.", "r²SCAN+rVV10": 1.26, "HSE06-D3(BJ)": 1.39, "rev-vdW-DF2": 1.24, "RPBE": 1.71, "ωB97M-V on a cluster": 1.44}, {"member": "0, (*Si)₂(*SiH)Ge(OH), bond to *SiH (a dimer bond)", "note": "Its own record lists a doubt.", "r²SCAN+rVV10": 0.95, "HSE06-D3(BJ)": 1.02, "rev-vdW-DF2": 0.9, "RPBE": 1.42, "ωB97M-V on a cluster": 1.08}, {"member": "1, (*Si)₂Ge(OH)₂, bond to *Si (a back bond)", "note": "Its own record lists a doubt.", "r²SCAN+rVV10": 1.19, "CCSD(T) on a cluster": 1.42, "HSE06-D3(BJ)": 1.23, "rev-vdW-DF2": 1.14, "RPBE": 1.48, "ωB97M-V on a cluster": 1.29}, {"member": "2, (*Si)Ge(OH)₃, bond to *Si (a back bond)", "note": "Only a part of the step has a saddle. Earlier steps left its group in a pit, and the value includes the relief of any strain there."}], "agreement": {"margin": 0.03, "all methods but RPBE and ωB97M-V on a cluster and CCSD(T) on a cluster": {"on_each_member's_sign": {"agree": 3, "disagree": 0}, "on_each_pair's_order": {"agree": 3, "disagree": 0}}, "all methods": {"on_each_member's_sign": {"agree": 3, "disagree": 0}, "on_each_pair's_order": {"agree": 3, "disagree": 0}}, "HSE06-D3(BJ) against r²SCAN+rVV10": {"on_each_member's_sign": {"agree": 3, "disagree": 0}, "on_each_pair's_order": {"agree": 3, "disagree": 0}, "mean_difference": 0.08, "mean_absolute_difference_as_percent_of_the_mean_size": 7.1, "mean_absolute_difference_in_changes_between_members_as_percent_of_their_mean_size": 29.0}, "rev-vdW-DF2 against r²SCAN+rVV10": {"on_each_member's_sign": {"agree": 3, "disagree": 0}, "on_each_pair's_order": {"agree": 3, "disagree": 0}, "mean_difference": -0.04, "mean_absolute_difference_as_percent_of_the_mean_size": 3.5, "mean_absolute_difference_in_changes_between_members_as_percent_of_their_mean_size": 9.7}, "RPBE against r²SCAN+rVV10": {"on_each_member's_sign": {"agree": 3, "disagree": 0}, "on_each_pair's_order": {"agree": 3, "disagree": 0}, "mean_difference": 0.403, "mean_absolute_difference_as_percent_of_the_mean_size": 35.6, "mean_absolute_difference_in_changes_between_members_as_percent_of_their_mean_size": 58.1}, "ωB97M-V on a cluster against r²SCAN+rVV10": {"on_each_member's_sign": {"agree": 3, "disagree": 0}, "on_each_pair's_order": {"agree": 3, "disagree": 0}, "mean_difference": 0.137, "mean_absolute_difference_as_percent_of_the_mean_size": 12.1, "mean_absolute_difference_in_changes_between_members_as_percent_of_their_mean_size": 25.8}}}, {"quantity": "the adsorption energy, in eV", "methods_and_checks": ["Plane-wave PAW DFT on slabs in VASP 6.6.1, with no zero-point terms. A learned potential proposed the structures, r²SCAN+rVV10 converged them, and any other method is a single point on those. Where 17 saddles from the same search were set against experiments, mostly for small molecules on silicon and metals, r²SCAN+rVV10's energy from the gas was off by 0.38 eV on average (70% of their mean size), and too low in 16. Against seven measured activation energies of eliminations from silanes, halodisilanes and germanes in the gas, r²SCAN+rVV10 with zero-point terms was off by 0.18 eV on average (8%), and missed our mark on the changes between like reactions (0.28 eV off, or about 100% of their mean size). On those molecules ωB97M-V (7%) and CCSD(T) (5%) met our marks. The highest step of one atom's removal didn't predict the measured activation energies of eight whole etches of Si and SiO₂, and missed our mark. Three of those, all by halogens or their atoms, had a stage for which no path to a stable product was found, and the other five were off by 0.8 eV on average (about 80%). These checks, and any counts of repeated searches, are from calculations in our DFT code, another code. The quickest 26 of 28 steps that were searched afresh in both codes had the same sort of outcome, though in one a search found only a part of the path. Their r²SCAN+rVV10 barriers and other energies differed by a mean 0.018 eV (under 2%), and by at most 0.05 eV but for two reaction energies (0.13 and 0.28 eV), whose searches probably found different products. The other 2 weren't compared. RPBE has no dispersion term, so can put a state that dispersion binds, as it does a large adsorbed molecule, far too high. The methods' agreement is therefore also counted without it. A value “on a cluster” is a hybrid's on the slab, corrected to the named method on a cluster that is cut from it, and so isn't independent of that hybrid's."], "members": [{"member": "0, (*Si)₂(*SiH)Ge(OH), bond to *Si (a back bond)", "note": "Its own record lists a doubt.", "r²SCAN+rVV10": -0.5, "HSE06-D3(BJ)": -0.46, "rev-vdW-DF2": -0.45, "RPBE": -0.01, "ωB97M-V on a cluster": -0.49}, {"member": "0, (*Si)₂(*SiH)Ge(OH), bond to *SiH (a dimer bond)", "note": "Its own record lists a doubt.", "r²SCAN+rVV10": -0.52, "HSE06-D3(BJ)": -0.47, "rev-vdW-DF2": -0.48, "RPBE": -0.06, "ωB97M-V on a cluster": -0.48}, {"member": "1, (*Si)₂Ge(OH)₂, bond to *Si (a back bond)", "note": "Its own record lists a doubt.", "r²SCAN+rVV10": -0.52, "CCSD(T) on a cluster": -0.45, "HSE06-D3(BJ)": -0.48, "rev-vdW-DF2": -0.49, "RPBE": -0.2, "ωB97M-V on a cluster": -0.46}, {"member": "2, (*Si)Ge(OH)₃, bond to *Si (a back bond)", "note": "Its own record lists a doubt. Earlier steps left its group in a pit, and the value includes the relief of any strain there.", "r²SCAN+rVV10": -0.49, "CCSD(T) on a cluster": -0.4, "HSE06-D3(BJ)": -0.43, "rev-vdW-DF2": -0.44, "RPBE": -0.16, "ωB97M-V on a cluster": -0.42}], "agreement": {"margin": 0.03, "all methods but RPBE and ωB97M-V on a cluster and CCSD(T) on a cluster": {"on_each_member's_sign": {"agree": 4, "disagree": 0}, "on_each_pair's_order": {"agree": 0, "disagree": 0, "too_close_to_tell": 6}}, "all methods": {"on_each_member's_sign": {"agree": 3, "disagree": 0, "too_close_to_tell": 1}, "on_each_pair's_order": {"agree": 0, "disagree": 2, "too_close_to_tell": 4}}, "HSE06-D3(BJ) against r²SCAN+rVV10": {"on_each_member's_sign": {"agree": 4, "disagree": 0}, "on_each_pair's_order": {"agree": 0, "disagree": 0, "too_close_to_tell": 6}, "mean_difference": 0.0475, "mean_absolute_difference_as_percent_of_the_mean_size": 9.4, "mean_absolute_difference_in_changes_between_members_as_percent_of_their_mean_size": null}, "rev-vdW-DF2 against r²SCAN+rVV10": {"on_each_member's_sign": {"agree": 4, "disagree": 0}, "on_each_pair's_order": {"agree": 0, "disagree": 0, "too_close_to_tell": 6}, "mean_difference": 0.0425, "mean_absolute_difference_as_percent_of_the_mean_size": 8.4, "mean_absolute_difference_in_changes_between_members_as_percent_of_their_mean_size": null}, "RPBE against r²SCAN+rVV10": {"on_each_member's_sign": {"agree": 3, "disagree": 0, "too_close_to_tell": 1}, "on_each_pair's_order": {"agree": 0, "disagree": 0, "too_close_to_tell": 6}, "mean_difference": 0.4, "mean_absolute_difference_as_percent_of_the_mean_size": 78.8, "mean_absolute_difference_in_changes_between_members_as_percent_of_their_mean_size": null}, "ωB97M-V on a cluster against r²SCAN+rVV10": {"on_each_member's_sign": {"agree": 4, "disagree": 0}, "on_each_pair's_order": {"agree": 0, "disagree": 0, "too_close_to_tell": 6}, "mean_difference": 0.045, "mean_absolute_difference_as_percent_of_the_mean_size": 8.9, "mean_absolute_difference_in_changes_between_members_as_percent_of_their_mean_size": null}, "CCSD(T) on a cluster against r²SCAN+rVV10": {"on_each_member's_sign": {"agree": 2, "disagree": 0}, "on_each_pair's_order": {"agree": 0, "disagree": 0, "too_close_to_tell": 1}, "mean_difference": 0.08, "mean_absolute_difference_as_percent_of_the_mean_size": 15.8, "mean_absolute_difference_in_changes_between_members_as_percent_of_their_mean_size": 66.7}}}, {"quantity": "the reaction energy, in eV", "methods_and_checks": ["Plane-wave PAW DFT on slabs in VASP 6.6.1, with no zero-point terms. A learned potential proposed the structures, r²SCAN+rVV10 converged them, and any other method is a single point on those. Where 17 saddles from the same search were set against experiments, mostly for small molecules on silicon and metals, r²SCAN+rVV10's energy from the gas was off by 0.38 eV on average (70% of their mean size), and too low in 16. Against seven measured activation energies of eliminations from silanes, halodisilanes and germanes in the gas, r²SCAN+rVV10 with zero-point terms was off by 0.18 eV on average (8%), and missed our mark on the changes between like reactions (0.28 eV off, or about 100% of their mean size). On those molecules ωB97M-V (7%) and CCSD(T) (5%) met our marks. The highest step of one atom's removal didn't predict the measured activation energies of eight whole etches of Si and SiO₂, and missed our mark. Three of those, all by halogens or their atoms, had a stage for which no path to a stable product was found, and the other five were off by 0.8 eV on average (about 80%). These checks, and any counts of repeated searches, are from calculations in our DFT code, another code. The quickest 26 of 28 steps that were searched afresh in both codes had the same sort of outcome, though in one a search found only a part of the path. Their r²SCAN+rVV10 barriers and other energies differed by a mean 0.018 eV (under 2%), and by at most 0.05 eV but for two reaction energies (0.13 and 0.28 eV), whose searches probably found different products. The other 2 weren't compared. RPBE has no dispersion term, so can put a state that dispersion binds, as it does a large adsorbed molecule, far too high. The methods' agreement is therefore also counted without it. A value “on a cluster” is a hybrid's on the slab, corrected to the named method on a cluster that is cut from it, and so isn't independent of that hybrid's."], "members": [{"member": "0, (*Si)₂(*SiH)Ge(OH), bond to *Si (a back bond)", "note": "Its own record lists a doubt.", "r²SCAN+rVV10": 0.27, "HSE06-D3(BJ)": 0.44, "rev-vdW-DF2": 0.3, "RPBE": 0.73, "ωB97M-V on a cluster": 0.29}, {"member": "0, (*Si)₂(*SiH)Ge(OH), bond to *SiH (a dimer bond)", "note": "Its own record lists a doubt.", "r²SCAN+rVV10": -0.37, "HSE06-D3(BJ)": -0.23, "rev-vdW-DF2": -0.27, "RPBE": 0.28, "ωB97M-V on a cluster": -0.39}, {"member": "1, (*Si)₂Ge(OH)₂, bond to *Si (a back bond)", "note": "Its own record lists a doubt.", "r²SCAN+rVV10": -0.05, "CCSD(T) on a cluster": -0.02, "HSE06-D3(BJ)": 0.1, "rev-vdW-DF2": 0.02, "RPBE": 0.41, "ωB97M-V on a cluster": -0.08}, {"member": "2, (*Si)Ge(OH)₃, bond to *Si (a back bond)", "note": "Its own record lists a doubt. Earlier steps left its group in a pit, and the value includes the relief of any strain there.", "r²SCAN+rVV10": 0.14, "CCSD(T) on a cluster": 0.09, "HSE06-D3(BJ)": 0.27, "rev-vdW-DF2": 0.23, "RPBE": -0.51, "ωB97M-V on a cluster": 0.13}], "agreement": {"margin": 0.03, "all methods but RPBE and ωB97M-V on a cluster and CCSD(T) on a cluster": {"on_each_member's_sign": {"agree": 3, "disagree": 1}, "on_each_pair's_order": {"agree": 6, "disagree": 0}}, "all methods": {"on_each_member's_sign": {"agree": 1, "disagree": 3}, "on_each_pair's_order": {"agree": 4, "disagree": 2}}, "HSE06-D3(BJ) against r²SCAN+rVV10": {"on_each_member's_sign": {"agree": 3, "disagree": 1}, "on_each_pair's_order": {"agree": 6, "disagree": 0}, "mean_difference": 0.147, "mean_absolute_difference_as_percent_of_the_mean_size": 71.1, "mean_absolute_difference_in_changes_between_members_as_percent_of_their_mean_size": 6.2}, "rev-vdW-DF2 against r²SCAN+rVV10": {"on_each_member's_sign": {"agree": 3, "disagree": 0, "too_close_to_tell": 1}, "on_each_pair's_order": {"agree": 6, "disagree": 0}, "mean_difference": 0.0725, "mean_absolute_difference_as_percent_of_the_mean_size": 34.9, "mean_absolute_difference_in_changes_between_members_as_percent_of_their_mean_size": 10.9}, "RPBE against r²SCAN+rVV10": {"on_each_member's_sign": {"agree": 1, "disagree": 3}, "on_each_pair's_order": {"agree": 4, "disagree": 2}, "mean_difference": 0.23, "mean_absolute_difference_as_percent_of_the_mean_size": 267.5, "mean_absolute_difference_in_changes_between_members_as_percent_of_their_mean_size": 184.8}, "ωB97M-V on a cluster against r²SCAN+rVV10": {"on_each_member's_sign": {"agree": 4, "disagree": 0}, "on_each_pair's_order": {"agree": 6, "disagree": 0}, "mean_difference": -0.01, "mean_absolute_difference_as_percent_of_the_mean_size": 9.6, "mean_absolute_difference_in_changes_between_members_as_percent_of_their_mean_size": 7.6}, "CCSD(T) on a cluster against r²SCAN+rVV10": {"on_each_member's_sign": {"agree": 1, "disagree": 0, "too_close_to_tell": 1}, "on_each_pair's_order": {"agree": 1, "disagree": 0}, "mean_difference": -0.01, "mean_absolute_difference_as_percent_of_the_mean_size": 42.1, "mean_absolute_difference_in_changes_between_members_as_percent_of_their_mean_size": 42.1}}}]}